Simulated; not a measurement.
{"reaction": "[Mo(H₂O)₆]³⁺ + NH₃ ⇌ [Mo(NH₃)(H₂O)₅]³⁺ + H₂O", "what": "Binding of NH₃, to give Mo(III) with 1 × ammonia, at a net charge of +3", "ligand": {"name": "ammonia", "as_a_neutral_molecule": "NH₃", "SMILES_without_its_movable_protons,_and_with_its_donors_numbered": "[NH3:1]"}, "about": "An equilibrium in water at 25 °C and infinite dilution, of the sort that decides what wet etches, cleans and polishes dissolve and keep in solution. A complex here has one central atom, and is given in its lowest form found, with whatever number of bound waters that has. Ions and ligands are crossed to fill series, so many of these species would really precipitate, polymerise or react further, or form too slowly to be seen, and none of that is considered.", "series": ["Binding of NH₃, to give M(III) with 1 × ammonia, at a net charge of +3", "Binding of L, with a charge of 0, to give Mo(III) with 1 × L, at a net charge of +3", "Binding of NH₃, to give Mo(III) with n × ammonia, at a net charge of +3"], "method": {"solvent": "There are two models of the water, both inside a continuum. The fuller one gives each solute 12 explicit outer waters, beyond any that are bound to its centre. The other has no outer waters. The continuum has no hydrogen bonds, and hydrates small or highly charged ions too weakly, so without outer waters a reaction that neutralises charge is often too favourable by many powers of ten.", "structures": "The learned potential OrbMol-v2, with a cheap continuum and corrections from DFT, searched the number of bound waters, the donors, the protons' places, the shape and the conformation. The lowest forms were then relaxed in B3LYP-D4 by PySCF, in C-PCM water with SMD's radii, with def2-SVP on H to F, def2-TZVP on heavier atoms (less the main groups' f functions), and diffuse functions on N, chalcogens and halogens. They were ranked by their free energy in ωB97M-V, the main method, less 8 kJ/mol for each bound water, which is our estimate of its gain from outer waters. The lowest was given outer waters, as were any close second and any likely form with one or two more bound waters, which may last only among outer ones. The lowest of those was then taken, by that method and the potential's vibrations, or by DFT's own where those were in doubt. It's used in every method. The model with no outer waters uses the form from which that cluster was begun, which needn't be its own lowest. Except under its clusters, a species is described below as it is with no outer waters.", "outer_waters": "The learned potential searched about 250 arrangements of the outer waters on that form, and B3LYP-D4 relaxed the whole of the likeliest cluster in which the solute keeps its protons and ligands. Its vibrations are from one-sided differences of DFT's forces, less the potential's estimate of their anharmonic error. A solute X has the chemical potential of X(H₂O)₁₂, less that of (H₂O)₁₂ at a twelfth of the liquid's concentration. One minimum so stands for the liquid's many arrangements. Bound waters may come off as it relaxes, which leaves more than 12 outer ones, and those further ones are subtracted at water's own chemical potential. The solute's conformation isn't searched again among the waters, so it may keep an inner hydrogen bond that they would really open. A free ligand, or an ion with only water's ligands, usually has the mean of two or three independent searches. Any CCSD(T) value with outer waters is ωB97M-V's, plus what CCSD(T) changes in the reaction without them, in which each proton is for this counted as H₃O⁺ less H₂O. There is none if a species has another form among the waters.", "free_energies": "All methods share the terms for nuclear motion: a rigid rotor with B3LYP-D4's unscaled harmonic vibrations, from differences of its forces, with Grimme's free-rotor entropy for modes under about 100 cm⁻¹. Small imaginary wavenumbers, which waters' nearly free turns often give, count as real. The terms include the spin's multiplicity and the symmetry number, which for a complex and its clusters is that of its donors on the nearest ideal polyhedron, halved if it's chiral and its ligand isn't. A linear complex has the whole molecule's, if that is larger. Other forms, conformers and orbital degeneracy aren't counted. Solutes are at 1 mol/L, and water is the pure liquid.", "stand_ins": "So it searched again, with a closed-shell element standing in for the centre, for the outer waters of [Mo(H₂O)₆]³⁺, and for the outer waters of [Mo(NH₃)(H₂O)₅]³⁺. DFT relaxed both results with the real element, and the second was taken if it was clearly lower or a new form.", "energies": "Final energies are single points by PySCF, in the def2-TZVPD basis with density fitting, in SMD's continuum of water at 25 °C, with SMD18's radii for Br and I and at least 2 Å for each metal. Elements past Kr have def2's scalar-relativistic core potentials, and there is no other relativity, no spin–orbit coupling and no counterpoise correction. The second continuum is C-PCM, with 1.2 times the van der Waals radii (1.32 Å for H, and at least 2.4 Å for metals) and no surface tensions. The values in a vacuum are on the same structures. There most ions with two or more negative charges don't bind their last electrons, which only the basis holds in. Open shells are unrestricted. Several fillings of the centre's open shell were tried where its levels lie close.", "water": "With outer waters, a water molecule's chemical potential is the step from (H₂O)₁₂ to (H₂O)₁₃, by the means of about 16 searches of each. Without them, it's that of one molecule in the continuum, at 55.34 mol/L.", "properties": "Charges, spins and Wiberg's bond orders are of ωB97M-V's orbitals in SMD, in intrinsic atomic orbitals that are built on the free atoms' Hartree–Fock orbitals. The frontier levels are that calculation's too, where the lowest empty one is often a diffuse state, and the dipole is about the centre of mass.", "tests": "Of 464 species that were searched again with twice the starts, 13 came out over 14 kJ/mol lower with outer waters, which is 2.5 powers of ten in a constant, and 13 as much higher. The largest fall was 25 kJ/mol. Of 925 searches of outer waters on ions that had several, 1 ended over 25 kJ/mol above their middle one, or the lower of two. Such a stray is left out, but wouldn't be noticed in a complex with a ligand, which nearly always has only one. In 189 reactions with no outer waters, ωB97M-V/def2-QZVPPD was 2.9 kJ/mol from the main method on average (4.2% of their free energies' mean size). In 189 reactions with no outer waters, ωB97M-V by Psi4 was 0.9 kJ/mol from the main method on average (1.3% of their free energies' mean size).", "runs": "The runs below include those on rival forms, whose warnings needn't apply to the forms that are used."}, "results": [{"model": "with 12 outer waters", "equation": "[Mo(H₂O)₆]³⁺ + NH₃ ⇌ [Mo(NH₃)(H₂O)₅]³⁺ + H₂O", "known_error": "Against 553 binding constants that were measured, or follow from measured constants, ωB97M-V's values with 12 outer waters were 2.5 powers of ten off on average (50% of their mean size), with a mean error of +1.8. The other methods' average misses were: PBE0-D3(BJ) 3.3, r²SCAN-D4 2.9, CCSD(T) 2.5 (on 131). Between like-charged cases that differ only in the ion or the ligand, the 2741 changes were off by 67% of their measured mean size, and 92% of the 1754 of a power of ten or more had the right sign. Within one oxidation state, the 2708 changes were off by 67% of their measured mean size, and 92% of the 1736 of a power of ten or more had the right sign. The check of ωB97M-V, whose marks were 2 powers of ten, 50% and 85%, was missed. For the 270 with a ligand that we class, like this one, as binding by one donor, the mean error was +0.3, with a standard deviation of 1.9. For the 23 with this ligand, the mean error was +1.3, with a standard deviation of 1.1. Too few have this case's charges or this ion to give an error for those.", "scatter": "Independent searches of one solute's outer waters scatter by about 6 kJ/mol, which here is a standard deviation of about 1.3 in the value.", "log₁₀ K of binding": {"ωB97M-V": 7.6, "PBE0-D3(BJ)": 8.4, "r²SCAN-D4": 7.5}, "agreement": "The 3 methods agree in sign, and span 0.9, or 12% of ωB97M-V's value. They share the structures and the model of the water, whose errors aren't in that spread."}, {"model": "with no outer waters", "equation": "[Mo(H₂O)₆]³⁺ + NH₃ ⇌ [Mo(NH₃)(H₂O)₅]³⁺ + H₂O", "known_error": "Against 553 binding constants that were measured, or follow from measured constants, ωB97M-V's values with no outer waters were 9.3 powers of ten off on average (185% of their mean size), with a mean error of +9.3. The other methods' average misses were: PBE0-D3(BJ) 10.0, r²SCAN-D4 10.1, LC-ωPBE-D3(BJ) 10.4, CCSD(T) 9.1 (on 188). Between like-charged cases that differ only in the ion or the ligand, the 2741 changes were off by 121% of their measured mean size, and 93% of the 1754 of a power of ten or more had the right sign. Within one oxidation state, the 2708 changes were off by 120% of their measured mean size, and 93% of the 1736 of a power of ten or more had the right sign. The check of ωB97M-V, whose marks were 2 powers of ten, 50% and 85%, was missed. For the 270 with a ligand that we class, like this one, as binding by one donor, the mean error was +6.9, with a standard deviation of 5.1. For the 23 with this ligand, the mean error was +3.0, with a standard deviation of 1.5. Too few have this case's charges or this ion to give an error for those.", "log₁₀ K of binding": {"ωB97M-V": 8.0, "PBE0-D3(BJ)": 9.1, "r²SCAN-D4": 8.4, "LC-ωPBE-D3(BJ)": 9.0}, "agreement": "The 4 methods agree in sign, and span 1.1, or 14% of ωB97M-V's value. They share the structures and the model of the water, whose errors aren't in that spread.", "in_another_continuum": {"ωB97M-V in C-PCM": 9.6}}], "free_energy's_parts_kJ_per_mol": {"ωB97M-V energy in a vacuum": -68.7, "ωB97M-V SMD solvation": 16.4, "B3LYP-D4 nuclear motion, with spin and symmetry": 6.5, "total with no outer waters": -45.8, "ωB97M-V change to the model with outer waters": 2.5, "total with 12 outer waters": -43.3}, "species": [{"species": "[Mo(H₂O)₆]³⁺", "spin": "quartet", "spins_tried": ["quartet"], "ωB97M-V_⟨S²⟩": 3.757, "coordination_number": 6, "shape": "octahedral", "bonds_to_the_centre": [{"donor": "H₂O", "B3LYP-D4_lengths_Å": [2.133, 2.134, 2.134, 2.136, 2.136, 2.136], "ωB97M-V_bond_orders": [0.38, 0.38, 0.38, 0.38, 0.38, 0.38]}], "ωB97M-V_charges_e": {"Mo": 1.62, "H₂O, on average": 0.23}, "ωB97M-V_spin_on_the_centre": 2.89, "most_positive_proton": {"on": "O", "ωB97M-V_charge_e": 0.454, "B3LYP-D4_bond_length_Å": 0.974}, "ωB97M-V_levels_eV": {"highest filled": -9.803, "lowest empty": 0.199}, "ωB97M-V_dipole_D": 5.13, "ωB97M-V_SMD_solvation_energy_kJ_per_mol": -1944.8, "B3LYP-D4_zero_point_energy_kJ_per_mol": 392.1, "symmetry_number": 24, "searched": {"relaxations by the learned potential": 264, "constitutions ranked by DFT": 4, "forms that DFT began to relax": 4}, "its_clusters_with_outer_waters": [{"hydrogen_bonds_given_to_the_outer_waters": 12, "hydrogen_bonds_taken_from_them": 3, "ωB97M-V_charge_on_them_e": 0.94, "B3LYP-D4_bonds_to_the_centre_Å": {"H₂O": [2.128, 2.128, 2.134, 2.15, 2.156, 2.162]}, "ωB97M-V_chemical_potential_less_that_with_no_outer_waters_kJ_per_mol": -83.3}, {"hydrogen_bonds_given_to_the_outer_waters": 12, "hydrogen_bonds_taken_from_them": 3, "ωB97M-V_charge_on_them_e": 0.89, "B3LYP-D4_bonds_to_the_centre_Å": {"H₂O": [2.122, 2.141, 2.144, 2.147, 2.154, 2.155]}, "ωB97M-V_chemical_potential_less_that_with_no_outer_waters_kJ_per_mol": -73.2}, {"hydrogen_bonds_given_to_the_outer_waters": 12, "hydrogen_bonds_taken_from_them": 3, "ωB97M-V_charge_on_them_e": 0.94, "B3LYP-D4_bonds_to_the_centre_Å": {"H₂O": [2.114, 2.132, 2.141, 2.143, 2.169, 2.171]}, "ωB97M-V_chemical_potential_less_that_with_no_outer_waters_kJ_per_mol": -76.7}]}, {"species": "NH₃", "spin": "singlet", "most_positive_proton": {"on": "N", "ωB97M-V_charge_e": 0.304, "B3LYP-D4_bond_length_Å": 1.023}, "ωB97M-V_most_negative_donor's_charge_e": -0.91, "ωB97M-V_levels_eV": {"highest filled": -10.225, "lowest empty": 1.528}, "ωB97M-V_dipole_D": 2.06, "ωB97M-V_SMD_solvation_energy_kJ_per_mol": -13.8, "B3LYP-D4_zero_point_energy_kJ_per_mol": 88.7, "symmetry_number": 3, "searched": {"relaxations by the learned potential": 88, "constitutions ranked by DFT": 1, "forms that DFT began to relax": 1}, "its_clusters_with_outer_waters": [{"hydrogen_bonds_given_to_the_outer_waters": 0, "hydrogen_bonds_taken_from_them": 1, "ωB97M-V_charge_on_them_e": -0.11, "ωB97M-V_chemical_potential_less_that_with_no_outer_waters_kJ_per_mol": 13.4}, {"hydrogen_bonds_given_to_the_outer_waters": 0, "hydrogen_bonds_taken_from_them": 1, "ωB97M-V_charge_on_them_e": -0.12, "ωB97M-V_chemical_potential_less_that_with_no_outer_waters_kJ_per_mol": 7.4}, {"hydrogen_bonds_given_to_the_outer_waters": 1, "hydrogen_bonds_taken_from_them": 1, "ωB97M-V_charge_on_them_e": -0.1, "ωB97M-V_chemical_potential_less_that_with_no_outer_waters_kJ_per_mol": 12.0}]}, {"species": "[Mo(NH₃)(H₂O)₅]³⁺", "spin": "quartet", "spins_tried": ["quartet"], "ωB97M-V_⟨S²⟩": 3.758, "coordination_number": 6, "shape": "octahedral", "opposite_each_other": ["H₂O and H₂O", "H₂O and H₂O", "H₂O and NH₃"], "bonds_to_the_centre": [{"donor": "NH₃", "B3LYP-D4_lengths_Å": [2.18], "ωB97M-V_bond_orders": [0.45]}, {"donor": "H₂O", "B3LYP-D4_lengths_Å": [2.139, 2.14, 2.14, 2.14, 2.166], "ωB97M-V_bond_orders": [0.37, 0.37, 0.37, 0.37, 0.33]}], "ωB97M-V_charges_e": {"Mo": 1.58, "NH₃": 0.29, "H₂O, on average": 0.22}, "ωB97M-V_spin_on_the_centre": 2.92, "most_positive_proton": {"on": "O", "ωB97M-V_charge_e": 0.455, "B3LYP-D4_bond_length_Å": 0.974}, "ωB97M-V_levels_eV": {"highest filled": -9.645, "lowest empty": 0.167}, "ωB97M-V_dipole_D": 4.38, "ωB97M-V_SMD_solvation_energy_kJ_per_mol": -1911.4, "B3LYP-D4_zero_point_energy_kJ_per_mol": 427.1, "symmetry_number": 4, "searched": {"relaxations by the learned potential": 132, "constitutions ranked by DFT": 3, "forms that DFT began to relax": 7}, "B3LYP-D4_harmonic_wavenumbers_cm⁻¹": "24i 51 73 80 97 110 121 122 127 129 139 145 157 168 170 365 384 392 397 402 411 436 437 446 452 459 641 666 677 681 690 708 714 1280 1570 1575 1583 1584 1587 1592 1597 3424 3524 3528 3707 3710 3711 3714 3719 3779 3781 3786 3786 3792", "B3LYP-D4_atoms_Å": "Mo 0.000 0.000 0.000; N 0.147 -2.159 -0.264; H 0.958 -2.428 -0.831; H 0.234 -2.658 0.629; H -0.677 -2.550 -0.736; O -0.093 0.222 -2.126; O -2.136 -0.129 0.048; O -0.181 2.144 0.254; O 2.130 0.171 -0.123; O 0.094 -0.257 2.121; H -2.623 0.664 0.336; H 0.104 2.724 -0.474; H 0.903 0.028 2.583; H 2.693 -0.525 0.261; H -0.894 0.615 -2.515; H 2.529 1.024 0.126; H 0.149 2.544 1.077; H 0.670 0.624 -2.580; H -0.660 0.044 2.659; H -2.557 -0.890 0.485", "its_clusters_with_outer_waters": [{"hydrogen_bonds_given_to_the_outer_waters": 11, "hydrogen_bonds_taken_from_them": 2, "ωB97M-V_charge_on_them_e": 0.84, "B3LYP-D4_bonds_to_the_centre_Å": {"NH₃": [2.202], "H₂O": [2.133, 2.136, 2.141, 2.143, 2.147]}, "ωB97M-V_chemical_potential_less_that_with_no_outer_waters_kJ_per_mol": -73.3}], "the_first_cluster's_B3LYP-D4_atoms_Å": "Mo 0.000 0.000 0.000; N -0.544 -2.092 -0.420; H 0.283 -2.696 -0.440; H -1.166 -2.477 0.297; H -1.022 -2.218 -1.319; O -0.238 0.506 -2.067; O -2.040 0.527 0.351; O 0.616 1.978 0.506; O 2.068 -0.510 -0.268; O 0.174 -0.586 2.055; H -2.289 1.479 0.173; H 1.134 2.538 -0.147; H 1.100 -0.647 2.392; H 2.507 -0.722 0.593; H -0.789 1.327 -2.250; H 2.639 0.187 -0.703; H 0.057 2.615 1.018; H 0.582 0.588 -2.640; H -0.385 -0.034 2.670; H -2.734 -0.050 -0.103; O 3.518 1.375 -1.460; H 3.173 2.269 -1.225; H 4.483 1.407 -1.370; O 1.885 0.914 -3.586; H 2.638 1.002 -2.955; H 2.155 0.269 -4.257; O -0.699 4.063 1.595; H -0.075 4.762 1.281; H -0.854 4.232 2.536; O 1.993 3.585 -1.061; H 1.564 3.674 -1.952; H 1.829 4.427 -0.581; O 0.826 3.547 -3.512; H 1.200 2.671 -3.742; H -0.096 3.346 -3.241; O -3.710 -1.047 -0.904; H -3.239 -1.179 -1.764; H -4.563 -0.645 -1.130; O -2.080 -1.384 -3.063; H -2.368 -1.295 -3.983; H -1.416 -0.677 -2.916; O 2.852 -0.914 2.319; H 3.194 -1.762 2.645; H 3.427 -0.236 2.709; O -1.710 0.879 3.215; H -2.111 0.853 2.323; H -1.478 1.811 3.354; O -1.657 2.680 -2.564; H -2.059 2.938 -1.697; H -2.397 2.544 -3.175; O -2.601 3.099 -0.060; H -3.501 3.412 0.121; H -2.001 3.574 0.568; O 1.170 5.768 0.493; H 0.810 6.519 -0.007; H 1.812 6.162 1.105"}], "run_times": ["a search by a learned potential (OrbMol-v2, with a cheap continuum), with single points by B3LYP-D4 in C-PCM water in PySCF, 3 runs (3 to 19 atoms): 18 to 160 s each on 8 vCPUs (AMD EPYC, Intel Xeon).", "relaxation of the likeliest forms by B3LYP-D4 in C-PCM water, in PySCF, 2 runs (19 to 23 atoms): 290 to 404 s each on 8 vCPUs (AMD EPYC).", "a search by a learned potential (OrbMol-v2, with a cheap continuum), with single points and forces by B3LYP-D4 in C-PCM water in PySCF, 2 runs (19 to 23 atoms): 157 to 189 s each on 8 vCPUs (AMD EPYC).", "relaxation of the likeliest forms by B3LYP-D4 in C-PCM water, in PySCF, 2 runs (3 to 4 atoms): 17 to 23 s each on 4 vCPUs (AMD EPYC).", "vibrations by B3LYP-D4 in C-PCM water, in PySCF, 2 runs (3 to 4 atoms): 5 to 7 s each on 4 vCPUs (AMD EPYC).", "def2-TZVPD single points in PySCF, in four functionals in SMD water, and in ωB97M-V also in C-PCM and a vacuum, 9 runs (3 to 20 atoms): 11 to 620 s each on 4 vCPUs (AMD EPYC, Intel Xeon).", "vibrations by B3LYP-D4 in C-PCM water, in PySCF, 2 runs (19 to 20 atoms): 240 to 413 s each on 16 vCPUs (AMD EPYC, Intel Xeon).", "a search of outer waters by a learned potential (OrbMol-v2, with a cheap continuum), 7 runs (40 to 56 atoms): 514 to 1,243 s each on 32 vCPUs (AMD EPYC, Intel Xeon).", "relaxation with outer waters by B3LYP-D4 in C-PCM water, in PySCF, 11 runs (40 to 56 atoms): 252 to 1,515 s each on 16 vCPUs (AMD EPYC, Intel Xeon).", "a search of outer waters by a learned potential (OrbMol-v2, with a cheap continuum), with a closed-shell stand-in for the centre, 4 runs (55 to 56 atoms): 1,571 to 1,913 s each on 32 vCPUs (AMD EPYC).", "vibrations with outer waters by B3LYP-D4 in C-PCM water, in PySCF, 15 runs (40 to 56 atoms): 763 to 4,613 s each on 32 vCPUs (AMD EPYC, Intel Xeon).", "def2-TZVPD single points in PySCF, in three functionals in SMD water, 4 runs (55 to 56 atoms): 1,225 to 1,408 s each on 16 vCPUs (AMD EPYC).", "def2-TZVPD single points in PySCF, in three functionals in SMD water, 3 runs (40 atoms): 663 to 699 s each on 8 vCPUs (AMD EPYC)."]}